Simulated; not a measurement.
{"formula": "Mg15Al", "space_group": "P-6m2", "property": "optical response and colour of a metal", "method": {"name": "r²SCAN", "program": "dft", "known_error": "In our tests on 21 metals, its reflectance near 633 nm missed the measured one by 4 percentage points in the median, but by 19 to 28 in copper, TiN and AuAl₂, and in an earlier test by 38 in VN."}, "notes": ["The spectrum is that of independent particles, without local fields or spin–orbit coupling. The free electrons' damping isn't calculated, but taken as 0.1 eV. The transitions between bands are smeared by 0.1 eV, and their lifetimes, which would smooth peaks and dips, are left out.", "A reflectance is a flat surface's at normal incidence, and the colour is that of its mirror reflection in daylight. They and ε are means over polarisations. The film is free-standing and has that mean ε, and the sunlight is AM1.5G. The sphere is far smaller than the wavelength, and a value for a range is a mean over photon energy.", "The lowest plasmon is taken as the first energy at which ε₁ rises through zero with an ε₂ under 2, or under 5 if that zero is sharp. The strongest peak of energy loss can lie far higher. Over 8 eV ε₁ often grazes zero, so the plasmon can be many eV wide, and another zero could have counted. Its energy hasn't been tested against measurement."], "values": {"unscreened_plasma_energy_of_free_electrons_eV": 6.04, "polarisation_of_plasmon_and_onset": "none, as they are those of the mean ε", "lowest_plasmon_eV": 11.18, "interband_onset_eV": null, "reflectance_percent": {"450 nm": 91, "550 nm": 91, "633 nm": 90, "650 nm": 91}, "permittivity_at_633_nm": {"ε1": -33, "ε2": 10}, "interband_ε2": {"0.5 eV": 136, "0.75 eV": 109, "1 eV": 89, "1.25 eV": 47, "1.5 eV": 24, "2 eV": 9.2, "3 eV": 2.5, "5 eV": 0.45}, "plasmonic_quality_−ε1/ε2_at_633_nm": 3.2, "colour_CIELAB": {"L*": 96, "a*": 0, "b*": 0, "C*": 0}, "sunlight_absorbed_by_an_opaque_piece_percent": 10, "daylight_through_a_10_nm_film_percent": 22, "width_of_hyperbolic_range_eV": 0.0, "absorption_of_a_small_sphere_in_water_um2_per_um3": {"400 to 700 nm": 4.3, "700 to 1350 nm": 1.0}, "mean_interband_ε2_from_800_to_2500_nm": 79}, "structure": {"cell": {"a": 6.318, "c": 10.221}, "sites": [["Mg", "1a", 0, 0, 0], ["Mg", "2h", "1/3", "2/3", 0.2485], ["Mg", "3j", 0.501, 0.499, 0], ["Mg", "3k", 0.4986, 0.5014, 0.5], ["Mg", "6n", 0.8346, 0.1654, 0.2546], ["Al", "1b", 0, 0, 0.5]], "relaxed_in": "r²SCAN", "starting_structure": "a calculated one from the Materials Project"}, "ground_state": {"method": "r²SCAN", "program": "dft", "energy_above_hull_meV_per_atom": 11, "magnetic_order": "none"}, "notes_on_the_results": {"notes": ["The free electrons' plasma energy is 6.04 eV (6.0 across c and 6.1 along c). With the transitions between bands, the lowest plasmon lies at 11.18 eV, where the mean ε₁ rises through zero and ε₂, with the free electrons' part, is 0.05.", "The mean ε₂ of the transitions between bands is already over 1 at 0.3 eV, the lowest energy that is looked at, so no onset is given. But it falls under 1 higher up. Counting only energies below 5 eV, it stays there longest from 3.97 eV, and that stretch lasts up to 20 eV, as far as is looked. A clear window, in which it stays under 1 just above the plasmon, is looked for only where the plasmon lies under 5 eV.", "The absorption of a small sphere of it in water has no strong, clear peak between 0.5 and 5 eV, but rises to 353 μm² per μm³ by 5 eV. The sphere's plasmon needs ε₁ near −3.5 and a small ε₂."]}, "run_times": {"this_property": ["r²SCAN single point with independent-particle optics (16 atoms, 245 k-points, 183 bands, k·p interpolation between the k-points): 2.4 min on 4 vCPUs (AMD EPYC)."]}}